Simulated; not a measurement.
{"formula": "BiGeTe3", "space_group": "C2/m", "property": "relaxed structure and formation energy", "method": {"name": "r²SCAN+rVV10", "program": "dft", "known_error": "On compounds with a large volume per atom in our tests, it missed measured formation enthalpies by 0.06 eV per atom and volumes by 1.7% on average. Its competing phases and elements may have used any of our builds. Put on one zero, their energies agreed within 0.13 meV per atom in nine of ten, but about one magnetic run in fifty ended in another state."}, "notes": ["A learned potential took the relaxation's first steps, and DFT finished it. No distortion of lower symmetry was looked for, except any that an order of spins or orbitals brings, so the crystal may be unstable against one.", "The hull is built from a list of measured and predicted phases of these elements, in the same method. Most of those were relaxed by a learned potential and then loosely by DFT, which in a few left the potential's cell as it was.", "Without spin–orbit coupling, which lowers free atoms of Tl, Pb, Bi and Po, the cohesive energy is too high.", "A label such as Te1 counts that element's sites, in the structure's order.", "The formation energy is relative to rhombohedral Bi, diamond Ge and trigonal Te."], "caution": "Some of these results are doubtful; see the notes after them.", "structure": {"cell": {"a": 24.239, "b": 4.328, "c": 6.132, "beta": 93.43}, "sites": [["Bi", "4i", 0.1145, 0, 0.1841], ["Ge", "4i", 0.3049, 0, 0.2999], ["Te", "4i", 0.1154, 0, 0.6958], ["Te", "4i", 0.2918, 0, 0.7552], ["Te", "4i", 0.4795, 0, 0.7852]], "relaxed_in": "r²SCAN+rVV10", "before_relaxation": {"source": "a calculated one from the Alexandria database", "space_group": "C2/m", "cell": {"a": 24.54, "b": 4.39, "c": 6.177, "beta": 93.68}, "sites": [["Bi", "4i", 0.1142, 0, 0.1881], ["Ge", "4i", 0.3024, 0, 0.2968], ["Te", "4i", 0.1174, 0, 0.696], ["Te", "4i", 0.2915, 0, 0.7572], ["Te", "4i", 0.4791, 0, 0.7844]]}}, "values": {"formation_energy_eV_per_atom": -0.103, "energy_above_hull_meV_per_atom": 86, "cohesive_energy_eV_per_atom": 2.93, "band_gap_eV": 0.0, "states_at_fermi_level_per_eV_per_atom": 0.05, "unenhanced_sommerfeld_coefficient_mJ_per_K2_per_mol_of_atoms": 0.12, "density_g_per_cm3": 6.87, "volume_Å3_per_atom": 32.11, "magnetic_order": "none", "formation_energy_with_spin_orbit_eV_per_atom": -0.067, "band_gap_with_spin_orbit_eV": 0.0, "states_at_fermi_level_with_spin_orbit_per_eV_per_atom": null, "dimensions_of_bonding": 3, "is_polar": false, "nearest_neighbours_Å": {"Te–Te": 2.76, "Ge–Te": 2.83, "Bi–Te": 3.0}, "neighbours": {"Bi": "6 Te (1 at 3.00, 3 at 3.14 and 2 at 3.16 Å) [BiTe₆ octahedron, angles 84 to 96°]", "Ge": "6 Te at 2.83 to 3.34 Å", "Te1": "2 Ge at 2.90 Å and 2 Bi at 3.00 and 3.14 Å", "Te2": "4 Ge (1 at 2.83, 2 at 3.19 and 1 at 3.34 Å) and 2 Bi at 3.14 Å", "Te3": "1 Te at 2.76 Å and 2 Bi at 3.16 Å"}, "lowest_mixture_of_other_formulas": [{"formula": "Bi2Te3", "space_group": "R-3m", "share_of_atoms": 0.5, "formation_energy_eV_per_atom": -0.268, "structure_is_from": "the Materials Project"}, {"formula": "GeTe", "space_group": "R-3m", "share_of_atoms": 0.4, "formation_energy_eV_per_atom": -0.069, "structure_is_from": "Alexandria"}, {"formula": "Te", "share_of_atoms": 0.1}], "energy_above_that_mixture_meV_per_atom": 58}, "notes_on_the_results": {"notes": ["The values with spin–orbit coupling rest on a further run, with no atom moved. All the others leave it out. In our tests on four compounds of Pb, formation energies lay 0.12 eV per atom below measured enthalpies on average without the coupling, and 0.03 below with it. Its states at the Fermi level have no value with spin–orbit coupling, since the further runs, on their own k-points, don't agree well enough with the ground state.", "The states at the Fermi level are averaged over about 0.1 eV. Its bands overlap so little that this average may be what gives it most of them, so they and the Sommerfeld coefficient are only rough.", "Through its 6 Te, Bi shares edges with 2 Bi and 5 Ge, and corners with 2 Bi (Bi–Te–Bi 179°) and 2 Ge. Through its 6 Te, Ge shares edges with 5 Bi and 6 Ge, and corners with 2 Bi and 2 Ge (Ge–Te–Ge 168°).", "The crystal lies 86 meV per atom above another structure of this formula, one built by analogy with a form of SnGeTe₃, in space group P-31m. That structure has a formation energy of −0.189 eV per atom and 34.1 Å³ per atom, and is listed with 10 atoms in its primitive cell. On its own mesh of k-points, that structure's gap is 0.8 eV in r²SCAN+rVV10 (a full calculation, which looks between those k-points, may find it up to 1 eV narrower, or closed).", "No moments survive from a start with parallel spins.", "It has no gap, as the valence and conduction bands overlap, by at least 0.03 eV.", "With spin–orbit coupling it has no gap, as the valence and conduction bands overlap by at least 0.05 eV. Without it there is none, as they overlap by at least 0.03 eV. The two overlaps come from different k-points, so a change in them needn't all be the coupling's.", "Its bands, in r²SCAN+rVV10, touch or overlap only slightly, and that functional can close a real gap."]}, "run_times": {"relaxation_and_ground_state": ["The learned potential PET-MAD, first guess at the structure, which DFT may not use (10 atoms): 8 s on 4 vCPUs (AMD EPYC).", "r²SCAN+rVV10 single point, 3 runs (10 atoms): from 5 s (40 k-points, light settings) to 16 s (36 k-points, spin-polarised) on 4 vCPUs (AMD EPYC), summing to 29 s.", "r²SCAN+rVV10 relaxation, 2 runs (10 atoms): 15 s (120 k-points, 5 steps) and 16 s (60 k-points, 11 steps) on 16 vCPUs (AMD EPYC).", "r²SCAN+rVV10 single point with band energies, 3 runs (10 atoms, 64 k-points): from 8 s (bands at 57 k-points) to 14 s (bands at 148 k-points) on 16 vCPUs (AMD EPYC), summing to 33 s.", "r²SCAN+rVV10 single point with density of states (10 atoms, 64 k-points, 512-point k-mesh for the density of states): 16 s on 16 vCPUs (AMD EPYC).", "r²SCAN+rVV10+SOC single point with density of states (10 atoms, 64 k-points, 512-point k-mesh for the density of states): 40 s on 16 vCPUs (AMD EPYC).", "r²SCAN+rVV10+SOC single point with band energies (10 atoms, 64 k-points, bands at 14 k-points): 18 s on 16 vCPUs (AMD EPYC).", "Together these used 39 vCPU-minutes."]}}